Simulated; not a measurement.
{"formula": "CuSO4·5H2O", "space_group": "P-1", "property": "the band gap in LAK, TASK, mTASK or HLE17, semilocal stand-ins for a hybrid", "method": {"name": "a meta-GGA made for gaps, starting from the crystal as relaxed in r²SCAN+rVV10", "program": "VASP 6.6.1", "settings": {"functional": "HLE17"}, "run_in": "HLE17", "in_general": "Each meta-GGA is self-consistent on the ground state's structure and magnetic order, without spin–orbit coupling. Against measured gaps, our mean signed errors for s–p semiconductors and for insulators over 4.5 eV were: TASK +0.1 and −0.5 eV, mTASK +0.4 and +0.5, LAK −0.2 and −2.4, HLE17 −0.3 and −1.7, and r²SCAN −0.6 and −2.5. All were low for oxides with empty d shells, and TASK averaged −0.7 in oxides and fluorides. VASP gives the levels, and our own scripts find the band edges. Any check in GPAW calls Libxc through a wrapper of our own for LAK and HLE17, and makes some of its PAW files afresh.", "caveats": ["HLE17's authors scaled its exchange and correlation empirically, partly to match semiconductors' measured band gaps, and this crystal may have been among those used."]}, "values": {"band_gap_in_HLE17_in_eV": 1.33, "excess_of_the_least_direct_gap_over_the_band_gap_in_HLE17_in_eV": 0.03}, "structure": {"cell": {"a": 5.948, "b": 6.005, "c": 10.464, "alpha": 77.26, "beta": 82.44, "gamma": 72.66}, "sites": [["Cu", "1a", 0, 0, 0], ["Cu", "1g", 0, 0.5, 0.5], ["H", "2i", 0.0792, 0.1904, 0.7054], ["H", "2i", 0.1222, 0.3093, 0.0946], ["H", "2i", 0.16, 0.6358, 0.8835], ["H", "2i", 0.2237, 0.788, 0.5136], ["H", "2i", 0.24, 0.6039, 0.6489], ["H", "2i", 0.2988, 0.9026, 0.3063], ["H", "2i", 0.3293, 0.1703, 0.6247], ["H", "2i", 0.333, 0.0974, 0.3737], ["H", "2i", 0.3391, 0.1824, 0.8735], ["H", "2i", 0.4267, 0.8942, 0.8896], ["S", "2i", 0.3813, 0.5109, 0.216], ["O", "2i", 0.0165, 0.7329, 0.9242], ["O", "2i", 0.1356, 0.6929, 0.5789], ["O", "2i", 0.1572, 0.2052, 0.6173], ["O", "2i", 0.2106, 0.7491, 0.1874], ["O", "2i", 0.2909, 0.0345, 0.8967], ["O", "2i", 0.3388, 0.3949, 0.3531], ["O", "2i", 0.3662, 0.3617, 0.1237], ["O", "2i", 0.3699, 0.9248, 0.3797], ["O", "2i", 0.3747, 0.4585, 0.8008]], "relaxed_in": "r²SCAN+rVV10", "starting_structure": "a calculated one from the Materials Project"}, "notes_on_the_results": {"notes": ["Band gap in HLE17, by VASP, on the structure and in the magnetic order that r²SCAN+rVV10 gave: 1.33 eV, indirect, from the zone-boundary point k = (0, 0.5, 0.5) to the zone-boundary point k = (0.5, 0, 0.5). Both edges belong to the minority spin. The least direct gap within one spin is 1.35 eV, at the zone-boundary point k = (0.5, 0, 0). Here k is in the reciprocal axes of the conventional cell.", "Band gap in r²SCAN+rVV10 itself, by our DFT code in the ground state: 1.59 eV, indirect, from the zone-boundary point k = (0, 0.5, 0.5) to the zone-boundary point k = (0.5, 0, 0).", "Moments within atomic spheres in HLE17: Cu 0.73 μB (r²SCAN+rVV10 has 0.76)."]}, "run_times": {"this_calculation": ["VASP, HLE17 ground state and band-edge search, including its r²SCAN start (42 atoms, 32 k-points, spin-polarised): 69 min on 16 vCPUs (AMD EPYC)."]}}